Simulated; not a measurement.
{"formula": "Sc4BiSb2", "space_group": "I-42d", "property": "a calculation that gave no result", "of": {"calculation": "magnetocrystalline anisotropy", "settings": {"functional": "r2SCAN", "self-consistent": false}}, "method": {"name": "magnetocrystalline anisotropy, for the crystal as relaxed in r²SCAN", "program": "dft"}, "notes": ["The remaining notes are on the crystal's structure and ground state.", "r²SCAN can give a metal moments that are too large, or that the real one lacks, and can choose the wrong order."], "structure": {"cell": {"a": 8.782, "c": 8.779}, "sites": [["Sc", "16e", 0.0799, 0.1694, 0.3014], ["Bi", "4a", 0, 0, 0], ["Sb", "8d", 0.373, 0.25, 0.125]], "relaxed_in": "r²SCAN", "starting_structure": "a calculated one from the Alexandria database"}, "ground_state": {"method": "r²SCAN", "program": "dft", "energy_above_hull_meV_per_atom": 32, "magnetic_order": "ferromagnetic"}, "notes_on_the_results": {"notes": ["The anisotropy is not settled, since the spins' response to spin–orbit coupling could not be solved."]}, "run_times": {"this_calculation": ["r²SCAN single point with force-theorem magnetic anisotropy, stopped by an error (14 atoms, 5×5×5 k-mesh, spin-polarised): 1.9 min on 16 vCPUs (Intel Xeon)."]}}